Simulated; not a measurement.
{"formula": "NiCr11S16", "space_group": "P-1", "property": "orbital make-up of the electronic states", "method": {"name": "r²SCAN, with Löwdin's projections of the states", "program": "our DFT code", "known_error": "In our tests on 61 crystals, our DFT code and VASP agreed within 0.05 eV on a centre and 1 point on a share nine times in ten, but another choice of orbitals often changes a share by 10 to 60% of itself, and typically moves a centre by 0.1 eV, or by 0.3 for an early metal's d and 0.7 for a metal's p."}, "notes": ["Our DFT code projects the states on free atoms' orbitals, made orthogonal by Löwdin's method, and our own script averages over energy, so counts and shares are approximate.", "A shell's centre is the mean energy of the middle 80% of its filled states, over all its element's atoms, and its marks are the means around their 10% and 90% points. Its count includes its share of the bonds, so a formally empty shell has one too.", "Energies are from the Fermi level, and states are counted down to −12 eV, or −17 for Cr 3d and S 3p. A shell may have gaps between its marks, so its centre is a mean and needn't be a level. Weight in a distant band can pull a mark far out, and the centre too.", "Densities of states are of both spins, and are converged to about 5%, except beside narrow peaks and in dips. Those at the Fermi level are averaged over about 0.1 eV, so beside a steep edge they take in its tail.", "The rest of the states lies in shells that aren't named, such as most elements' outer s, or in no orbital, as between the atoms. Most metals' empty p shells aren't projected on, so their neighbours' counts and shares take in part of that weight.", "The remaining notes are on the crystal's structure and ground state.", "Without a U, r²SCAN can turn an insulating sulfide or selenide with moments into a metal, as r²SCAN did GaV₄S₈ in our tests, though most such metals had no gap in HSE06 either.", "r²SCAN can give a metal moments that are too large, or that the real one lacks, and can choose the wrong order.", "r²SCAN's large moments on Cr made several metals' volumes over 5% too large in our tests."], "caution": "The crystal's structure or ground state is in some doubt; see the notes after the results.", "values": {"filled_shells": {"Ni 3d": {"electrons_per_atom": 8.6, "centre_eV": -2.77, "lower_mark_eV": -5.0, "upper_mark_eV": -1.5}, "Cr 3d": {"electrons_per_atom": 4.7, "centre_eV": -3.04, "lower_mark_eV": -6.3, "upper_mark_eV": -1.4}, "S 3p": {"electrons_per_atom": 4.7, "centre_eV": -4.29, "lower_mark_eV": -6.3, "upper_mark_eV": -2.0}}, "states_at_the_fermi_level_per_eV_per_atom": 0.21, "mean_states_per_eV_per_atom_in_ranges_from_the_fermi_level": {"−1.5 to 0 eV": 0.27, "−0.3 to 0 eV": 0.22, "0 to 0.3 eV": 0.19, "0 to 1.5 eV": 0.54}, "shares_at_the_fermi_level_percent": {"Cr 3d": 56, "S 3p": 26, "Ni 3d": 10, "the rest": 8}, "states_at_the_fermi_level_per_eV_per_atom_of_its_element": {"Ni 3d": 0.6, "Cr 3d": 0.3, "S 3p": 0.096}}, "structure": {"cell": {"a": 6.958, "b": 8.177, "c": 8.278, "alpha": 93.2, "beta": 91.05, "gamma": 90.55}, "sites": [["Ni", "1a", 0, 0, 0], ["Cr", "1h", 0.5, 0.5, 0.5], ["Cr", "2i", 0.0107, 0.7499, 0.7325], ["Cr", "2i", 0.2404, 0.0027, 0.5156], ["Cr", "2i", 0.2463, 0.7524, 0.2488], ["Cr", "2i", 0.2591, 0.4898, 0.9817], ["Cr", "2i", 0.4859, 0.7669, 0.767], ["S", "2i", 0.0095, 0.7028, 0.0283], ["S", "2i", 0.0014, 0.7973, 0.4541], ["S", "2i", 0.2409, 0.9613, 0.796], ["S", "2i", 0.2419, 0.0459, 0.2198], ["S", "2i", 0.2556, 0.5498, 0.7055], ["S", "2i", 0.2591, 0.4492, 0.2783], ["S", "2i", 0.4916, 0.7055, 0.0425], ["S", "2i", 0.4933, 0.8003, 0.4694]], "relaxed_in": "r²SCAN", "starting_structure": "a calculated one from the Materials Project"}, "ground_state": {"method": "r²SCAN", "program": "our DFT code", "energy_above_hull_meV_per_atom": 12, "magnetic_order": "ferrimagnetic", "kind_of_order_is_decided_in_this_method": false}, "notes_on_the_results": {"notes": ["Within 1.5 eV of the Fermi level the density of states, per eV and atom and averaged over about 0.1 eV, is highest (0.92) at the upper end of that range. Unaveraged, it is under 0.002, as in a gap or a very light band, from about −0.93 to −0.63 eV.", "The remaining notes are on the crystal's structure and ground state.", "The magnetic order is undecided, since the lowest states are too close to rank with confidence.", "The ground state's Fermi level lies about 0.6 eV above a gap of about 0.3 eV, with 3 electrons between them for every 28 atoms."]}, "run_times": {"this_property": ["Our DFT code, r²SCAN single point with density of states (28 atoms, 5×5×5 k-mesh, 640-point k-mesh for the density of states, spin-polarised): 8.0 min on 16 vCPUs (AMD EPYC)."]}}